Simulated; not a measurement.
{"formula": "C22H18CuLu2N2O18", "space_group": "P-1", "property": "relaxed structure and formation energy", "method": {"name": "r²SCAN+rVV10", "program": "dft", "known_error": "On molecular and organic crystals with hydrogen in our tests, none with a Hubbard U, it put 14 formation energies 0.1 eV per atom below their measured enthalpies, and made volumes 5% too small, on average. Its competing phases and elements may have used any of our builds. Put on one zero, their energies agreed within 0.13 meV per atom in nine of ten, but about one magnetic run in fifty ended in another state."}, "notes": ["The hull is built from a list of measured and predicted phases of these elements, in the same method. Most of those were relaxed by a learned potential and then loosely by DFT, which in a few left the potential's cell as it was.", "In our tests the cohesive energies of 22 transition metals missed by 0.4 eV per atom on average, and a compound carries its elements' errors in proportion.", "The formation energy leaves out zero-point energy, which matters with so much hydrogen.", "An organic compound can lie far above the hull and still keep, since its bonds change only over high barriers.", "The groups are judged by their atoms' distances, and leave out bonds to metals.", "A label such as H1 counts that element's sites, in the structure's order.", "Our list of phases has no other structure of this formula, so none was compared.", "r²SCAN binds monovalent Cu in oxides too weakly against divalent Cu and the metal, by about 0.1 eV for each Cu atom in our test against measurement. So it makes Cu₂O unstable against CuO and Cu, though the real one is stable.", "Without a U, the gap in r²SCAN+rVV10 of a compound with moments on an open d shell can be several times too narrow.", "r²SCAN+rVV10 can choose the wrong magnetic order, or give one to a crystal that really has none."], "caution": "Some of these results are doubtful; see the notes after them.", "structure": {"cell": {"a": 6.441, "b": 7.844, "c": 12.94, "alpha": 102.75, "beta": 91.58, "gamma": 101.37}, "sites": [["N", "2i", 0.2158, 0.8909, 0.0504], ["H", "2i", 0.0033, 0.9457, 0.3653], ["H", "2i", 0.0799, 0.6302, 0.9804], ["H", "2i", 0.1083, 0.2247, 0.2963], ["H", "2i", 0.1444, 0.8242, 0.2715], ["H", "2i", 0.1585, 0.2982, 0.4211], ["H", "2i", 0.2175, 0.8918, 0.5152], ["H", "2i", 0.3802, 0.9946, 0.4275], ["H", "2i", 0.3271, 0.2722, 0.8338], ["H", "2i", 0.3647, 0.5113, 0.0613], ["Lu", "2i", 0.4283, 0.5751, 0.6475], ["Cu", "1a", 0, 0, 0], ["C", "2i", 0.0869, 0.8349, 0.3505], ["C", "2i", 0.0734, 0.3322, 0.6487], ["C", "2i", 0.2124, 0.7166, 0.0319], ["C", "2i", 0.2707, 0.873, 0.4351], ["C", "2i", 0.2702, 0.9173, 0.7745], ["C", "2i", 0.3518, 0.1997, 0.1193], ["C", "2i", 0.3733, 0.6535, 0.0746], ["C", "2i", 0.3743, 0.0107, 0.1123], ["C", "2i", 0.3884, 0.7226, 0.4151], ["C", "2i", 0.4559, 0.0422, 0.8437], ["C", "2i", 0.4574, 0.2252, 0.8653], ["O", "2i", 0.0893, 0.9222, 0.8045], ["O", "2i", 0.1367, 0.3626, 0.5603], ["O", "2i", 0.153, 0.4391, 0.7342], ["O", "2i", 0.2038, 0.2206, 0.0598], ["O", "2i", 0.2215, 0.2863, 0.3525], ["O", "2i", 0.3087, 0.8243, 0.6864], ["O", "2i", 0.4491, 0.671, 0.3244], ["O", "2i", 0.4235, 0.6424, 0.4875], ["O", "2i", 0.4779, 0.3269, 0.1787]], "relaxed_in": "r²SCAN+rVV10", "before_relaxation": {"source": "a measured one from the Crystallography Open Database", "space_group": "P-1", "cell": {"a": 6.566, "b": 8.038, "c": 13.019, "alpha": 102.92, "beta": 91.18, "gamma": 101.85}, "sites": [["N", "2i", 0.2107, 0.8932, 0.0535], ["H", "2i", 0.0159, 0.9275, 0.3691], ["H", "2i", 0.096, 0.6433, 0.9971], ["H", "2i", 0.1246, 0.23, 0.2951], ["H", "2i", 0.1357, 0.8178, 0.2861], ["H", "2i", 0.155, 0.2855, 0.4226], ["H", "2i", 0.201, 0.8619, 0.5075], ["H", "2i", 0.3544, 0.9626, 0.4399], ["H", "2i", 0.3587, 0.2546, 0.8353], ["H", "2i", 0.3603, 0.5448, 0.07], ["Lu", "2i", 0.4383, 0.5787, 0.6492], ["Cu", "1a", 0, 0, 0], ["C", "2i", 0.0789, 0.8263, 0.3549], ["C", "2i", 0.087, 0.3347, 0.6486], ["C", "2i", 0.207, 0.7236, 0.0376], ["C", "2i", 0.2566, 0.8537, 0.4385], ["C", "2i", 0.2785, 0.9134, 0.7761], ["C", "2i", 0.3469, 0.1974, 0.1178], ["C", "2i", 0.3659, 0.664, 0.0804], ["C", "2i", 0.3685, 0.0123, 0.1126], ["C", "2i", 0.3681, 0.7054, 0.4156], ["C", "2i", 0.4656, 0.0372, 0.8426], ["C", "2i", 0.4689, 0.2166, 0.8619], ["O", "2i", 0.1041, 0.9222, 0.807], ["O", "2i", 0.1378, 0.3814, 0.5643], ["O", "2i", 0.182, 0.4227, 0.7341], ["O", "2i", 0.2032, 0.2157, 0.0575], ["O", "2i", 0.2184, 0.2773, 0.3561], ["O", "2i", 0.3127, 0.817, 0.6902], ["O", "2i", 0.4023, 0.6427, 0.3234], ["O", "2i", 0.4342, 0.6433, 0.4885], ["O", "2i", 0.4693, 0.322, 0.1774]]}}, "values": {"formation_energy_eV_per_atom": -0.859, "energy_above_hull_meV_per_atom": 154, "cohesive_energy_eV_per_atom": 5.4, "band_gap_eV": 1.92, "gap_is_direct": false, "least_direct_gap_eV": 2.28, "density_g_per_cm3": 2.7, "volume_Å3_per_atom": 9.9, "magnetic_order": "ferromagnetic", "kind_of_order_is_decided_in_this_method": false, "net_moment_μB_per_formula_unit": 1.0, "covalent_groups_of_non_metals_per_formula_unit": {"C7H3NO4": 2, "C4H4O4": 2, "H2O": 2}, "dimensions_of_bonding": 2, "is_polar": false, "nearest_neighbours_Å": {"H–O": 0.98, "H–C": 1.08, "C–O": 1.24, "N–C": 1.33, "C–C": 1.38, "N–Cu": 1.94, "Lu–O": 2.2}, "neighbours": {"N": "2 C at 1.33 and 1.35 Å (121° apart) and 1 Cu at 1.94 Å", "H1, H2, H4, H6, H7, H8 and H9": "1 C at 1.08 to 1.09 Å", "H3 and H5": "1 O at 0.98 to 0.99 Å, facing 1 O at 1.78 to 1.82 Å (O–H···O 160 to 171°)", "Lu": "8 O at 2.20 to 2.51 Å", "Cu": "2 N at 1.94 Å and 4 O (2 at 1.94 and 2 at 2.58 Å)", "C1 and C4": "2 H at 1.09 Å (107 to 109° apart) and 2 C at 1.50 to 1.53 Å (C–C–C 110 to 113°)", "C2, C5, C6 and C9": "2 O at 1.24 to 1.28 Å (119 to 125° apart) and 1 C at 1.50 to 1.51 Å", "C3": "1 H at 1.08 Å, 1 N at 1.33 Å and 1 C at 1.38 Å (N–C–C 121°)", "C7 and C11": "1 H at 1.08 Å and 2 C at 1.38 to 1.40 Å (C–C–C 119 to 120°)", "C8": "1 N at 1.35 Å and 2 C at 1.39 and 1.50 Å", "C10": "3 C (1 at 1.39, 1 at 1.40 and 1 at 1.51 Å)", "O1": "1 C at 1.24 Å and 1 Cu at 2.58 Å (C–O–Cu 125°)", "O2, O3, O6, O7 and O9": "1 C at 1.25 to 1.28 Å and 1 Lu at 2.20 to 2.33 Å", "O4": "1 C at 1.27 Å and 1 Cu at 1.94 Å (C–O–Cu 113°)", "O5": "2 H at 0.98 and 0.99 Å (108° apart) and 1 Lu at 2.30 Å", "O8": "1 C at 1.28 Å and 2 Lu at 2.25 and 2.51 Å"}, "shortest_distances_of_other_pairs_Å": {"Lu–C": 2.67, "Cu–C": 2.7, "Lu–Lu": 3.93}, "lowest_mixture_of_other_formulas": [{"formula": "NH4HCO3", "space_group": "Pccn", "share_of_atoms": 0.318, "formation_energy_eV_per_atom": -0.965, "structure_is_from": "the Materials Project"}, {"formula": "C", "share_of_atoms": 0.278}, {"formula": "Lu(CO3)(OH)", "space_group": "P2_12_12_1", "share_of_atoms": 0.222, "formation_energy_eV_per_atom": -2.345, "structure_is_by_analogy": true}, {"formula": "H2O", "space_group": "R-3", "share_of_atoms": 0.143, "formation_energy_eV_per_atom": -1.067, "structure_is_from": "the Materials Project"}, {"formula": "CO2", "space_group": "Pa-3", "share_of_atoms": 0.024, "formation_energy_eV_per_atom": -1.384, "structure_is_from": "the Materials Project"}, {"formula": "Cu", "share_of_atoms": 0.016}], "energy_above_that_mixture_meV_per_atom": 154}, "measured": ["Measured at an unlisted temperature: a = 6.566 Å, b = 8.038 Å, c = 13.019 Å, α = 102.92°, β = 91.18° and γ = 101.85° (Zhang et al., CrystEngComm, 2017; COD 7227384). The relaxed volume is 4.7% smaller. In the measured cell, the relaxed fractional coordinates put the farthest atom 0.35 Å from its measured place."], "notes_on_the_results": {"notes": ["DFT reaches this structure both by itself and after a learned potential has taken the relaxation's first steps. No distortion of lower symmetry was looked for, except any that an order of spins or orbitals brings, so the crystal may be unstable against one.", "Another state ties with parallel spins, which are shown by convention.", "The lowest orders that were compared lie within 1 meV per magnetic atom of each other, so in this method the crystal would order only below about 10 K, if at all, unless other pairs of spins couple more strongly.", "Through its 8 O, Lu shares an edge with 1 Lu. Through its 2 N and 4 O, Cu shares no corner. That count leaves out C.", "The strongest bonds, judged by their lengths, form layers, and the shortest contact between those is H–H at 2.27 Å. Between atoms other than H it is C–O at 2.80 Å.", "The formation energy is relative to N₂ molecules, H₂ molecules, hcp Lu (ferromagnetic in r²SCAN+rVV10, unlike the real metal; the moments lower that metal by about 25 meV per Lu atom), fcc Cu, graphite and O₂ molecules.", "The magnetic order is undecided, since the lowest states are too close to rank with confidence.", "The gap depends on the order: in r²SCAN+rVV10 and on the same k-points, another state, with opposed spins and no net moment, has a gap that is 0.06 eV wider.", "The band gap runs from the top of the valence bands at the zone-boundary point k = (0.5, 0, −0.5) in the majority spin to the bottom of the conduction bands at the zone-boundary point k = (0, 0.5, 0) in the other. The least direct gap within one spin lies at the zone-boundary point k = (0.5, −0.5, 0.5). Here k is in the reciprocal axes of the conventional cell."]}, "run_times": {"relaxation_and_ground_state": ["The learned potential PET-MAD, first guess at the structure, which DFT may not use (63 atoms): 44 s on 4 vCPUs (AMD EPYC).", "r²SCAN+rVV10 single point, 17 runs: from 9 s (63 atoms, 18 k-points, light settings) to 31 s (126 atoms, 12 k-points, spin-polarised, light settings) on 16 vCPUs (AMD EPYC), summing to 6.0 min.", "r²SCAN+rVV10 relaxation, 5 runs (spin-polarised): from 44 s (63 atoms, 12 k-points, 10 steps) to 78 s (126 atoms, 36 k-points, 2 steps) on 16 vCPUs (AMD EPYC), summing to 5.5 min.", "r²SCAN+rVV10 single point with band energies, 2 runs (63 atoms, 72 k-points, bands at 88 k-points, spin-polarised): 1.8 min each on 16 vCPUs (AMD EPYC).", "Together these used 4.1 vCPU-hours."]}}